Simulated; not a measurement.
{"step": "CH2NC* → CHNC* + H*", "face": "Ir(111)", "about": "Part of a network of reactions for the thermal atomic layer deposition of Ir on itself. The slab was cut from the crystal at rev-vdW-DF2's lattice (a = 3.859 Å), and is 11.1 Å thick, with its lowest 67% of atoms held. In rev-vdW-DF2's tests of this slab with Cl, CO and an adatom, a finer k-mesh than the energies' moved an energy of adsorption by up to 0.02 eV (1.0%), a wider cell (where the site was the same) by 0.05 eV (2.3%), and more held layers by 0.06 eV (2.9%), where the percentages are of those energies' mean size.", "method": "Plane-wave PAW DFT in our DFT code. rev-vdW-DF2 made the structures and vibrations, from starts that learned potentials proposed, and r²SCAN+rVV10, optB88-vdW and RPBE are single points on those structures. optB88-vdW is close kin to rev-vdW-DF2, so their agreement shows little, and RPBE has no dispersion, so it binds large fragments too weakly. A star marks what is adsorbed. Each fragment is alone in its cell on a clean face, where a film that grows is crowded and rough. Energies are electronic, with no zero-point energy unless they say so. The slab is Ir96, with its lowest 64 atoms held, in a cell of 1.03 nm² by 27.5 Å, with a dipole correction. Its k-mesh is 2×2 shifted for structures and 3×3 shifted for energies, which are extrapolated from a Gaussian smearing of 0.2 eV. Each energy had a search for lower electronic states. rev-vdW-DF2's also tested for a magnet, and the other methods have spin only where it found one. Wavenumbers are with the slab held still, so by the reduced mass the stretch of a bond to one of its atoms is too low, by up to about half where that atom is much the lighter. Reactants and products are each at their lowest found, and apart, from runs that aren't among those timed here. Atoms count as bonded within 1.22 times the sum of their covalent radii plus 0.1 Å, and hollows of different stacking aren't told apart.", "search": "The learned potential PET-MAD began 18 scans and 40 guesses with the bonds half made, and refined the lowest, which it also tried at 24 other places. Another learned potential climbed from 32 copies of the lowest tops. DFT tried 4 of the lowest paths, and a lower one may exist. Moves between sites and conformers are taken to be faster than the step. One calculator jumped between all these structures, which is the likely cause of any warning on its trajectory's energy.", "known_errors": ["Against 15 barriers of small molecules on Ru, Rh, Ir and NiAl, derived from measurements (three are those of functionals that match molecular beams, one of them RPBE), the mean absolute error was 0.41 eV (46% of the mean size) in rev-vdW-DF2, 0.50 (55%) in r²SCAN+rVV10, 0.35 (39%) in optB88-vdW and 0.16 (18%) in RPBE. On average rev-vdW-DF2 put the 7 from the gas 0.56 eV (77%) too low, the 5 splittings on the surface 0.29 eV (31%) too low and the 3 recombinations 0.28 eV (22%) too high. In rev-vdW-DF2, 29 differences between them of over 0.2 eV (0.87 on average) were 58% off, and 86% had the right sign. So rev-vdW-DF2 missed our pass mark (0.2 eV and 25%, with differences under 50% off and 85% right in sign). RPBE met it. Trends between faces are barely tested. No measured case had a halogen, a precursor or a large ligand, or was on Mo or a silicide.", "A random 162 steps were searched again on PET-MAD alone, about three times as hard and from another seed. In rev-vdW-DF2 its top was over 0.1 eV lower (about 14% of a typical barrier) in 24, and that much higher in 11. Only 10 of the lower ones were converged saddles that lead to the products, and those were at most 0.5 eV lower.", "As a test of the program alone, VASP made r²SCAN+rVV10 single points on the same structures for 1099 steps of smaller fragments without spin. Its barriers differed from our DFT code's by a mean 0.004 eV (0.6% of their mean size), and by at most 0.03."], "outcome": "The top is a saddle that was converged on DFT's forces, with a negative curvature along its mode. DFT relaxations from its two sides gave the structures before and after it. Those could stop at 0.05 eV/Å, so either may be a shelf and no true minimum.", "top_above_the_reactants_eV": {"rev-vdW-DF2": 0.89, "r²SCAN+rVV10": 0.71, "optB88-vdW": 1.07, "RPBE": 1.24, "range": "0.53 eV, 54% of their mean size (0.36 eV without RPBE)"}, "reaction_energy_eV": {"rev-vdW-DF2": 0.21, "r²SCAN+rVV10": 0.06, "optB88-vdW": 0.28, "RPBE": 0.4, "range": "0.34 eV, 143% of their mean size (0.22 eV without RPBE)", "signs": "agree"}, "rates": {"about": "By transition-state theory, at kT/h over the highest in free energy of the top and the two sides, with no tunnelling, diffusion or count of equivalent paths. Where two fragments meet, a constant is per site, and is to be multiplied by both coverages. The adsorbate's atoms vibrate harmonically on a rigid slab, with imaginary modes and those under 50 cm⁻¹ raised to that, which understates the entropy of what is loosely bound.", "°C": [200, 300, 400], "forward": {"rev-vdW-DF2_zero_point_change_to_the_top_eV": -0.13, "rev-vdW-DF2_prefactor_over_the_top_at_300_°C_per_s": "6.3e+11", "log10_rate_constant_per_s": {"rev-vdW-DF2": [3.7, 5.1, 6.1], "r²SCAN+rVV10": [5.7, 6.8, 7.5], "optB88-vdW": [1.8, 3.5, 4.8], "RPBE": [0.0, 2.1, 3.5], "range": [5.7, 4.7, 4.0], "range_without_RPBE": [3.9, 3.3, 2.7]}}, "backward": {"rev-vdW-DF2_zero_point_change_to_the_top_eV": -0.02, "rev-vdW-DF2_prefactor_over_the_top_at_300_°C_per_s": "2.2e+12", "log10_rate_constant_per_s": {"rev-vdW-DF2": [5.2, 6.5, 7.4], "r²SCAN+rVV10": [5.6, 6.8, 7.6], "optB88-vdW": [4.0, 5.5, 6.5], "RPBE": [3.6, 5.1, 6.2], "range": [2.0, 1.7, 1.4], "range_without_RPBE": [1.6, 1.3, 1.1]}}}, "in_rev-vdW-DF2": {"apart": {"CH2NC*": "C to 3 Ir", "CHNC*": "C to 3 Ir; C to 1 Ir", "H*": "H to 1 Ir"}, "along_the_path": {"before": {"eV_against_the_top_on_the_structures_mesh": -0.36, "parting_C3–H5_Å": 1.1, "bonded": "C to 3 Ir; N to 1 Ir; C to 1 Ir"}, "top": {"eV_against_the_top_on_the_structures_mesh": 0.0, "parting_C3–H5_Å": 1.43, "bonded": "C to 3 Ir; N to 1 Ir; C to 2 Ir; H to 1 Ir"}, "after": {"eV_against_the_top_on_the_structures_mesh": -0.5, "parting_C3–H5_Å": 2.72, "bonded": "C to 3 Ir; N to 1 Ir; C to 2 Ir; H to 2 Ir"}}, "at_the_top": {"bonds_to_the_slab_Å": {"C1–Ir(s)": [1.97, 2.02, 2.16], "N2–Ir(s)": [2.22], "C3–Ir(s)": [2.14, 2.25], "H5–Ir(s)": [1.7]}, "own_bonds_Å": {"C1–N2": 1.36, "N2–C3": 1.39, "C3–H4": 1.09}, "bader_charge_e": -0.5, "bader_charges_e": {"C1": 0.09, "N2": -0.94, "C3": 0.2, "H4": 0.1, "H5": 0.04}, "work_function_eV": {"clean": 5.75, "with_it": 5.42}, "d_band_centre_of_the_bonded_atoms_when_clean_eV": -2.13, "largest_move_of_a_slab_atom_Å": 0.19, "wavenumbers_cm-1": "704i 224 250 372 399 491 535 573 685 934 1052 1113 1243 1815 3047", "structure_Å": "C1 0.00 0.00 1.26; N2 -0.80 -0.67 2.14; C3 -1.00 -2.01 1.82; H4 -1.70 -2.51 2.50; H5 0.17 -2.83 1.83; Ir(s) -1.67 -0.73 0.10; Ir(s) -0.17 1.66 0.12; Ir(s) 1.32 -0.77 0.02; Ir(s) -0.15 -3.10 0.19"}}, "run_times": ["a search for a fragment's poses with the learned potential PET-MAD (101 atoms): 350 s on 16 vCPUs (AMD EPYC).", "a search for a step's saddles with the learned potential PET-MAD (101 atoms): 819 s on 16 vCPUs (AMD EPYC).", "rev-vdW-DF2 search for a saddle and its ends in our DFT code, with the learned potential PET-MAD choosing the steps, 2 runs (101 atoms): 829 to 1,583 s each on 16 vCPUs (AMD EPYC, Intel Xeon).", "rev-vdW-DF2 relaxation of a slab in our DFT code (96 atoms): 58 s on 16 vCPUs (AMD EPYC).", "rev-vdW-DF2 single point on a slab in our DFT code, with a search for lower electronic states, 3 runs (96 to 101 atoms): 30 to 1,830 s each on 16 vCPUs (AMD EPYC, Intel Xeon).", "r²SCAN+rVV10 single point on a slab in our DFT code, with a search for lower electronic states, 2 runs (96 to 101 atoms): 206 to 367 s each on 16 vCPUs (AMD EPYC, Intel Xeon).", "optB88-vdW single point on a slab in our DFT code, with a search for lower electronic states, 2 runs (96 to 101 atoms): 52 to 116 s each on 16 vCPUs (AMD EPYC, Intel Xeon).", "RPBE single point on a slab in our DFT code, with a search for lower electronic states, 2 runs (96 to 101 atoms): 39 to 60 s each on 16 vCPUs (AMD EPYC).", "searches for saddles and their ends with a learned potential, and not DFT (101 atoms): 5 s on one shared H100.", "rev-vdW-DF2 force constants of an adsorbate by finite differences in our DFT code (101 atoms): 1,148 s on 16 vCPUs (Intel Xeon)."]}